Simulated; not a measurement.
{"formula": "C15H13NO3", "space_group": "P-1", "property": "Bader charges", "method": {"name": "r²SCAN+rVV10, with Bader's analysis of the density", "program": "our DFT code", "known_error": "In our tests on over 100 crystals, our DFT code's and VASP's mean charges of an element differed by 0.01 e in the median, and by about 0.3 e at most, in perchlorates, where our DFT code's match a calculation with all the electrons."}, "notes": ["Sites are numbered by element in the order of the structure's list, and are given only where an element's atoms differ by 0.05 e or more.", "A Bader charge is not an oxidation state: in a salt it's usually smaller, and in an alloy it also counts how the atoms share the space.", "Our own script averages the atoms' charges, and gives any maximum of the density on a bond between two like atoms of a non-metal or metalloid to those atoms."], "caution": "The crystal's structure or ground state is in some doubt; see the notes after the results.", "structure": {"cell": {"a": 7.551, "b": 7.964, "c": 11.457, "alpha": 95.31, "beta": 104.28, "gamma": 117.31}, "sites": [["C", "2i", 0.1848, 0.131, 0.1579], ["C", "2i", 0.2063, 0.1448, 0.2929], ["C", "2i", 0.2421, 0.3617, 0.4621], ["C", "2i", 0.2428, 0.385, 0.7835], ["C", "2i", 0.2509, 0.5454, 0.742], ["C", "2i", 0.2533, 0.5996, 0.6247], ["C", "2i", 0.2423, 0.3797, 0.905], ["C", "2i", 0.255, 0.5454, 0.5072], ["C", "2i", 0.2524, 0.5303, 0.9837], ["C", "2i", 0.2675, 0.6996, 0.4452], ["C", "2i", 0.2618, 0.6982, 0.8219], ["C", "2i", 0.2706, 0.8391, 0.5268], ["C", "2i", 0.2642, 0.6936, 0.9424], ["C", "2i", 0.2719, 0.8515, 0.7554], ["C", "2i", 0.2841, 0.7111, 0.319], ["H", "2i", 0.0411, 0.1295, 0.1072], ["H", "2i", 0.0712, 0.0254, 0.3072], ["H", "2i", 0.1496, 0.5875, 0.2479], ["H", "2i", 0.175, -0.0042, 0.118], ["H", "2i", 0.239, 0.2689, 0.7243], ["H", "2i", 0.2382, 0.2555, 0.9384], ["H", "2i", 0.2552, 0.5226, 0.078], ["H", "2i", 0.2759, 0.9751, 0.5177], ["H", "2i", 0.2768, 0.8143, 1.0032], ["H", "2i", 0.2916, 0.8444, 0.2979], ["H", "2i", 0.3203, 0.2529, 0.1459], ["H", "2i", 0.3491, 0.1475, 0.3468], ["H", "2i", 0.4264, 0.711, 0.3132], ["O", "2i", 0.2188, 0.3259, 0.3407], ["O", "2i", 0.2492, 0.2494, 0.526], ["O", "2i", 0.2878, 0.0072, 0.7905], ["N", "2i", 0.2619, 0.7769, 0.6353]], "relaxed_in": "r²SCAN+rVV10", "starting_structure": "a measured one from the Crystallography Open Database"}, "values": {"mean_charges_e": {"C": 0.28, "H": 0.06, "O": -1.19, "N": -1.35}, "charges_of_unlike_sites_e": {"C1": -0.01, "C2": 0.44, "C3": 1.62, "C4": 0.0, "C5": -0.01, "C6": 0.37, "C7": -0.04, "C8": 0.03, "C9": -0.02, "C10": 0.03, "C11": -0.05, "C12": 0.32, "C13": -0.01, "C14": 1.46, "C15": 0.01, "H1": 0.02, "H2": 0.06, "H3": 0.04, "H4": 0.01, "H5": 0.14, "H6": 0.07, "H7": 0.06, "H8": 0.16, "H9": 0.07, "H10": 0.01, "H11": 0.03, "H12": 0.04, "H13": 0.06, "O1": -1.14, "O2": -1.23, "O3": -1.2}, "mean_basin_volumes_Å3": {"C": 9.5, "H": 6.5, "O": 16.8, "N": 11.0}}, "ground_state": {"method": "r²SCAN+rVV10", "program": "our DFT code", "energy_above_hull_meV_per_atom": 189, "magnetic_order": "none"}, "notes_on_the_results": {"notes": ["The remaining notes are on the crystal's structure and ground state.", "Its volume ends 8% smaller than in the measured structure from which it began. The calculation leaves out thermal and zero-point expansion.", "In our tests on crystals of molecules, so narrow a gap in r²SCAN+rVV10 was typically 25 to 40% narrower than HSE06's, which may itself be too narrow."]}, "run_times": {"this_property": ["Our DFT code, r²SCAN+rVV10 single point with Bader charges (64 atoms, 75 k-points): 59 s on 16 vCPUs (Intel Xeon)."]}}